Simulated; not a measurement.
{"property": "adsorption energy", "adsorbate": "SiF2", "adsorbate_name": "silicon difluoride", "adsorbate_formula": "F2Si", "surface": "bare anatase TiO₂(101)", "series": ["Adsorption of SiF2 on bare oxides, changing the oxide"], "definition": "The energy of the slab with one adsorbate, less those of the relaxed clean slab and the free adsorbate, so that a negative one means binding. It has no zero-point, thermal or spin–orbit term.", "method": "Plane-wave PAW DFT, with a dipole correction and Gaussian smearing of 0.01 eV, extrapolated to none. r²SCAN+rVV10 relaxed the slabs at a cutoff of 570 eV with the Γ point. rev-vdW-DF2, RPBE-D3 and HSE06-D3 are self-consistent single points on those structures, at 510 eV. D3 is the dftd3 library's, with zero damping for RPBE and Becke–Johnson damping for HSE06. The free adsorbate is in a box, at Γ. The DFT code's cutoffs are the middle of a smooth edge, and its single points have its search for lower electronic states. The slab's runs have no spin, and that with the adsorbate was tested for a magnetic state. This state may have a partly filled band, so it and the clean slab also had single points with a Γ-centred 3×3 mesh. Those raise its energy in r²SCAN+rVV10 by 0.24 eV (6% of the first value), and give the values here. A rise from filling a band belongs to this coverage, and would be smaller for a more dilute adsorbate. The structures were relaxed on the first mesh, from which the levels, moments and other properties come too.", "slab": "The slab was cut from the bulk crystal, with 4 corrugated layers, of which the lowest is held. Its back is bare and relaxed. Its cell has 96 O and 48 Ti, and one adsorbate on one side, which is 0.86 per nm².", "search": "The learned potential PET-MAD with D3 proposed poses from 80 starts and 24 further moves. DFT took a few steps in 1 trial, and went on to relax 1. The search was for the whole molecule, and didn't look for its reactions, whose products may lie much lower. Starts were put in contact, so a barrier may lie between the gas and a structure here.", "known_errors": "Against 25 measured energies of small molecules on bare MgO, TiO₂ and ZnO, r²SCAN+rVV10 passed our check. It missed them by 0.12 eV on average (20% of their mean), always binding too strongly, and changes between like cases by 0.08 eV (23%). The other methods' errors in the energies were 9% in rev-vdW-DF2, 17% in RPBE-D3, 24% in HSE06-D3 and 19% in ωB97M-V. None of those adsorbates had F or Si, so this case counts as unchecked. In 76 adsorptions of molecules on silicon and, less often, its oxide and nitride, mostly weak ones, the mean differences from our values corrected to CCSD(T) were 8% (0.05 eV) for r²SCAN+rVV10, 10% for rev-vdW-DF2, 12% for ωB97M-V, 15% for RPBE-D3 and 17% for HSE06-D3. In 70 random cases, two searches that were at least as thorough as this one differed by over 0.05 eV in five (by up to 1.2 eV, or about 50%), and in a sixth only one of them found a minimum with the molecule whole. So a lower structure is missed in a few per cent or more. In 25 cases, 1.3 to 2 times the area moved the energy by 0.02 eV on average (1%), and 0.19 at most. In 27 cases on nine crystalline faces, a slab half as thick again moved it by 0.01 eV on average (1%) and 0.08 at most, but on rutile TiO₂(110) the thickness moved it by up to 0.3 eV (12%).", "doubts": ["Some of these results are doubtful; see the notes after them."], "adsorption_energy_eV": {"r²SCAN+rVV10": -3.53, "rev-vdW-DF2": -3.01, "RPBE-D3": -2.75, "HSE06-D3": null}, "why_null": {"HSE06-D3": "It was run only on the first mesh, which is too coarse for this state."}, "agreement": "The 3 functionals agree on the sign. They span 0.78 eV, or 22% of r²SCAN+rVV10's value.", "energy_from_the_free_adsorbate_on_the_first_mesh_which_is_too_coarse_eV": {"r²SCAN+rVV10": -3.77, "rev-vdW-DF2": -3.25, "RPBE-D3": -2.98, "HSE06-D3": -3.13}, "in_r²SCAN+rVV10": {"geometry": {"about": "A bond here is a distance within 0.4 Å of the sum of two covalent radii, or 0.3 Å with H.", "binding": "Its Si is bonded to 2 O of the surface.", "bonds_to_the_surface": {"adsorbate Si (which had bonds to 2 F) to surface O (which had bonds to 2 Ti)": {"ang": [1.63, 1.63], "bond_index_ICOBI": [0.79, 0.79]}}, "height_of_its_lowest_Si_over_the_outermost_O_ang": 0.78, "its_most_changed_bonds_free_and_adsorbed_ang": {"Si–F": [[1.599, 1.574], [1.599, 1.603]]}, "angles_free_and_adsorbed_deg": {"at its bonded Si": [[100.6], [105.6]]}, "largest_move_in_the_slab_but_for_H_ang": {"O": 0.48}, "shortest_distance_to_its_periodic_images_ang": 7.98}, "parts_of_the_energy_on_the_first_mesh_eV": {"straining_the_slab": 4.26, "straining_the_adsorbate": 0.03, "joining_the_two_in_those_shapes": -8.06}, "rVV10's_term_within_the_whole_eV": -0.24, "bader_charges_e": {"net_on_the_adsorbate's_atoms": 1.62, "at_its_closest_bonds_before_and_after": {"adsorbate Si (which had bonds to 2 F)": [1.75, 3.35], "surface O (which had bonds to 2 Ti)": [-1.04, -1.49]}}, "dipole_of_the_free_adsorbate_debye": 0.97, "shift_of_the_vacuum_level_on_adsorption_eV": -0.3, "vibrations": {"about": "Harmonic and unscaled. The slab is fixed but for atoms bonded to the adsorbate (unless 6.5 or more times as heavy as their partner), so some modes are partly the slab's. The zero-point change is with all of it fixed. The adsorbed list has only modes with over 12% of their kinetic energy on the adsorbate, so it may lack the Si–O stretching against the surface, in which mostly the slab's lighter atom moves. Modes against the surface are rough, and those under 100 cm⁻¹ aren't listed.", "free_per_cm": [864, 845, 340], "adsorbed_per_cm": [958, 917, 895, 795, 536, 468, 429, 399, 361, 273, 237, 185, 158, 141], "change_of_zero_point_energy_on_adsorption_eV": 0.12}, "structure": {"about": "In Å, from the slab's nearest atom, with z along the outward normal.", "cell_ang": [[11.325, 0.0, 0.0], [0.0, 10.247, 0.0], [0.0, 0.0, 30.0]], "adsorbate": ["Si 1.42 0.33 0.73", "F 1.42 1.89 1.10", "F 1.42 -0.44 2.10"], "nearest_atoms_of_the_slab": ["O 0.00 0.00 0.00", "O 2.85 0.00 0.00", "Ti 1.42 3.55 -0.91", "O 1.42 1.59 -1.57", "O 1.42 -2.14 -0.76", "O -0.46 3.05 -0.82", "O 3.31 3.05 -0.82", "Ti -0.47 1.31 -1.73", "Ti 3.31 1.31 -1.73", "Ti -0.48 -1.66 -1.00", "Ti 3.32 -1.66 -1.00", "O 1.42 5.17 -0.09", "O -0.53 -0.62 -2.43", "O 3.37 -0.62 -2.43"]}}, "orbital_levels_from_the_vacuum_eV": {"about": "A thin slab's edges differ from a thick crystal's, and may be those of either face. An empty level within 1.2 eV of the vacuum is left out.", "r²SCAN+rVV10": {"clean_slab_over_the_whole_zone": {"highest_filled": -7.73, "lowest_empty": -4.96}, "free_adsorbate": {"highest_filled": -7.35, "lowest_empty": -2.88}, "clean_slab_on_the_mesh": {"highest_filled": -7.85, "lowest_empty": -4.96}, "with_the_adsorbate_on_the_mesh": {"highest_filled": -4.83, "lowest_empty": -4.56, "shares_of_those_on_the_adsorbate": [0.0, 0.0]}}, "HSE06": {"clean_slab_over_the_whole_zone": {"highest_filled": -8.46, "lowest_empty": -4.55}, "free_adsorbate": {"highest_filled": -7.97, "lowest_empty": -2.58}, "clean_slab_on_the_mesh": {"highest_filled": -8.58, "lowest_empty": -4.55}, "with_the_adsorbate_on_the_mesh": {"highest_filled": -4.59, "lowest_empty": -4.18, "shares_of_those_on_the_adsorbate": [0.0, 0.0]}}}, "notes_on_the_results": {"doubts": ["In HSE06, the DFT code gave the warning gap_may_close for the slab with the adsorbate.", "With the adsorbate the slab has little or no gap in r²SCAN+rVV10, so the energy may depend more than usual on the cell, the mesh and the functional."]}, "runs_below": "They are those on the slab with its adsorbate, and any that ran out of memory. The references' had like inputs, and are left out with their warnings. The first steps were stopped after six on purpose, which the DFT code can call a failure.", "run_times": ["search for poses with the learned potential PET-MAD-S 1.6.0 and D3 (147 atoms): 921 s on 16 vCPUs (Intel Xeon).", "r²SCAN+rVV10 first steps from several poses in the DFT code (147 atoms): 261 s on 8 vCPUs (Intel Xeon).", "r²SCAN+rVV10 relaxation (147 atoms): 63 s on 8 vCPUs (AMD EPYC).", "r²SCAN+rVV10 forces at displaced structures, for vibrations, in the DFT code (147 atoms): 1,698 s on 8 vCPUs (Intel Xeon).", "r²SCAN+rVV10 single point (147 atoms): 964 s on 8 vCPUs (Intel Xeon).", "rev-vdW-DF2 and RPBE single points (147 atoms): 50 s on 8 vCPUs (AMD EPYC).", "HSE06 single point (147 atoms): 611 s on 8 vCPUs (AMD EPYC).", "r²SCAN+rVV10 single point (147 atoms): 395 s on 16 vCPUs (Intel Xeon).", "rev-vdW-DF2 single point (147 atoms): 87 s on 16 vCPUs (AMD EPYC).", "RPBE single point (147 atoms): 96 s on 16 vCPUs (AMD EPYC)."]}